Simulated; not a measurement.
{"formula": "Y2Mo3O12", "space_group": "Pba2", "property": "infrared spectrum", "method": {"name": "r²SCAN, from the harmonic vibrations at Γ and the Born charges", "program": "dft", "known_error": "In our tests of r²SCAN on 200 measured infrared and Raman lines of 41 crystals, half of the frequencies were within 1.6% and nine in ten within 7%, soft ones worst, but no intensity was compared with a measurement."}, "notes": ["By symmetry, the optical modes are 51A2, seen in Raman spectra alone; and 50A1 + 50B1 + 50B2, seen in both Raman and infrared spectra.", "Only a few kinds of bond are examined in naming a mode's motion, so it may also stretch others.", "The lines are at their harmonic, transverse frequencies. Stability away from Γ wasn't calculated. Intensities are areas, averaged over directions and for a mole of the formula as it's written. A relative one has the largest as 100, and is null where symmetry forbids the line. Brackets give the direction of the field that is absorbed. Only the main shares of the kinetic energy are given.", "The remaining notes are on the crystal's structure and ground state.", "A real form can lie above another if it is made at high pressure or temperature. DFT can also misrank two forms, as r²SCAN puts rutile above anatase, and hcp Co above bcc.", "In a wide-gap oxide of Ti, V, Nb, Ta, Mo or W, the gap in r²SCAN is typically 0 to 15% below the measured edge of absorption, by our tests."], "caution": "The crystal's structure or ground state is in some doubt; see the notes after the results.", "structure": {"cell": {"a": 10.319, "b": 10.353, "c": 10.601}, "sites": [["Y", "4c", 0.0067, 0.1876, 0], ["Y", "4c", 0.1878, 0.5038, 0.4744], ["Mo", "4c", 0.0026, 0.7937, 0.38], ["Mo", "4c", 0.205, 0.5119, 0.0936], ["Mo", "4c", 0.2422, 0.7563, 0.7368], ["O", "4c", 0.0065, 0.3726, 0.4284], ["O", "4c", 0.0224, 0.1951, 0.2166], ["O", "4c", 0.1188, 0.1168, 0.4566], ["O", "4c", 0.1141, 0.3854, 0.0278], ["O", "4c", 0.122, 0.8291, 0.8306], ["O", "4c", 0.1279, 0.9945, 0.0476], ["O", "4c", 0.1446, 0.1807, 0.837], ["O", "4c", 0.1546, 0.665, 0.0419], ["O", "4c", 0.1589, 0.8475, 0.4185], ["O", "4c", 0.1695, 0.6421, 0.6363], ["O", "4c", 0.1823, 0.3746, 0.6427], ["O", "4c", 0.1921, 0.5105, 0.2583]], "relaxed_in": "r²SCAN", "starting_structure": "a measured one from the Crystallography Open Database"}, "values": {"infrared_active_lines": 150, "strongest_line_cm-1": 859, "its_intensity_km_per_mol": 2657, "total_intensity_km_per_mol": 14354, "highest_polar_longitudinal_frequency_cm-1": 1005, "lines": [{"frequency_cm-1": 46, "symmetry": "B2 (∥ b)", "relative_intensity": 0, "raman_active": true, "kinetic_energy": "O 70%, Mo 18%", "motion": "turns MoO₄ groups"}, {"frequency_cm-1": 47, "symmetry": "A1 (∥ c)", "relative_intensity": 0, "raman_active": true, "kinetic_energy": "O 47%, Mo 43%", "motion": "shifts MoO₄ groups"}, {"frequency_cm-1": 54, "symmetry": "A1 (∥ c)", "relative_intensity": 0, "raman_active": true, "kinetic_energy": "Mo 46%, O 42%", "motion": "shifts MoO₄ groups"}, {"frequency_cm-1": 57, "symmetry": "B1 (∥ a)", "relative_intensity": 0, "raman_active": true, "kinetic_energy": "O 49%, Mo 35%, Y 16%"}, {"frequency_cm-1": 58, "symmetry": "A2", "relative_intensity": null, "raman_active": true, "kinetic_energy": "O 76%, Y 22%", "motion": "turns MoO₄ groups"}, {"frequency_cm-1": 62, "symmetry": "B2 (∥ b)", "relative_intensity": 0, "raman_active": true, "kinetic_energy": "Mo 37%, Y 32%, O 31%", "motion": "shifts MoO₄ groups"}, {"frequency_cm-1": 64, "symmetry": "B1 (∥ a)", "relative_intensity": 0, "raman_active": true, "kinetic_energy": "O 50%, Y 29%, Mo 21%"}, {"frequency_cm-1": 69, "symmetry": "A2", "relative_intensity": null, "raman_active": true, "kinetic_energy": "Mo 39%, Y 35%, O 26%", "motion": "shifts MoO₄ groups"}, {"frequency_cm-1": 75, "symmetry": "B2 (∥ b)", "relative_intensity": 0, "raman_active": true, "kinetic_energy": "O 40%, Mo 38%, Y 22%", "motion": "shifts MoO₄ groups"}, {"frequency_cm-1": 75, "symmetry": "B1 (∥ a)", "relative_intensity": 0, "raman_active": true, "kinetic_energy": "O 39%, Mo 36%, Y 25%", "motion": "shifts MoO₄ groups"}, {"frequency_cm-1": 81, "symmetry": "A2", "relative_intensity": null, "raman_active": true, "kinetic_energy": "O 68%, Y 17%", "motion": "turns MoO₄ groups"}, {"frequency_cm-1": 82, "symmetry": "A1 (∥ c)", "relative_intensity": 0, "raman_active": true, "kinetic_energy": "O 68%, Mo 28%"}, {"frequency_cm-1": 82, "symmetry": "B1 (∥ a)", "relative_intensity": 0, "raman_active": true, "kinetic_energy": "O 49%, Mo 31%, Y 19%"}, {"frequency_cm-1": 83, "symmetry": "B2 (∥ b)", "relative_intensity": 0, "raman_active": true, "kinetic_energy": "O 54%, Mo 32%"}, {"frequency_cm-1": 86, "symmetry": "A1 (∥ c)", "relative_intensity": 0, "raman_active": true, "kinetic_energy": "O 73%, Mo 20%", "motion": "turns MoO₄ groups"}, {"frequency_cm-1": 88, "symmetry": "A2", "relative_intensity": null, "raman_active": true, "kinetic_energy": "O 43%, Mo 36%, Y 21%", "motion": "shifts MoO₄ groups"}, {"frequency_cm-1": 90, "symmetry": "B2 (∥ b)", "relative_intensity": 0, "raman_active": true, "kinetic_energy": "Mo 45%, O 38%, Y 17%", "motion": "shifts MoO₄ groups"}, {"frequency_cm-1": 92, "symmetry": "A2", "relative_intensity": null, "raman_active": true, "kinetic_energy": "O 47%, Mo 32%, Y 21%"}, {"frequency_cm-1": 94, "symmetry": "B1 (∥ a)", "relative_intensity": 0, "raman_active": true, "kinetic_energy": "O 50%, Mo 47%", "motion": "shifts MoO₄ groups"}, {"frequency_cm-1": 94, "symmetry": "B1 (∥ a)", "relative_intensity": 0, "raman_active": true, "kinetic_energy": "O 53%, Mo 42%", "motion": "shifts MoO₄ groups"}, {"frequency_cm-1": 94, "symmetry": "A1 (∥ c)", "relative_intensity": 0, "raman_active": true, "kinetic_energy": "O 70%, Mo 21%"}, {"frequency_cm-1": 98, "symmetry": "B2 (∥ b)", "relative_intensity": 0, "raman_active": true, "kinetic_energy": "O 44%, Mo 42%", "motion": "shifts MoO₄ groups"}, {"frequency_cm-1": 99, "symmetry": "A2", "relative_intensity": null, "raman_active": true, "kinetic_energy": "O 46%, Mo 42%", "motion": "shifts MoO₄ groups"}, {"frequency_cm-1": 102, "symmetry": "A1 (∥ c)", "relative_intensity": 0, "raman_active": true, "kinetic_energy": "O 78%, Mo 16%", "motion": "turns MoO₄ groups"}, {"frequency_cm-1": 104, "symmetry": "B1 (∥ a)", "relative_intensity": 0, "raman_active": true, "kinetic_energy": "Mo 44%, O 42%", "motion": "shifts MoO₄ groups"}, {"frequency_cm-1": 104, "symmetry": "B2 (∥ b)", "relative_intensity": 0, "raman_active": true, "kinetic_energy": "O 53%, Mo 44%", "motion": "shifts MoO₄ groups"}, {"frequency_cm-1": 105, "symmetry": "A2", "relative_intensity": null, "raman_active": true, "kinetic_energy": "Mo 51%, O 39%", "motion": "shifts MoO₄ groups"}, {"frequency_cm-1": 109, "symmetry": "A1 (∥ c)", "relative_intensity": 0, "raman_active": true, "kinetic_energy": "O 75%", "motion": "turns MoO₄ groups"}, {"frequency_cm-1": 111, "symmetry": "A2", "relative_intensity": null, "raman_active": true, "kinetic_energy": "Mo 46%, O 46%", "motion": "shifts MoO₄ groups"}, {"frequency_cm-1": 112, "symmetry": "B2 (∥ b)", "relative_intensity": 0, "raman_active": true, "kinetic_energy": "O 54%, Mo 34%", "motion": "shifts MoO₄ groups"}, {"frequency_cm-1": 114, "symmetry": "B1 (∥ a)", "relative_intensity": 0, "raman_active": true, "kinetic_energy": "O 48%, Mo 37%, Y 15%", "motion": "shifts MoO₄ groups"}, {"frequency_cm-1": 116, "symmetry": "A1 (∥ c)", "relative_intensity": 0, "raman_active": true, "kinetic_energy": "Mo 44%, O 33%, Y 24%", "motion": "shifts MoO₄ groups"}, {"frequency_cm-1": 118, "symmetry": "A2", "relative_intensity": null, "raman_active": true, "kinetic_energy": "O 49%, Mo 48%", "motion": "shifts MoO₄ groups"}, {"frequency_cm-1": 119, "symmetry": "B1 (∥ a)", "relative_intensity": 0, "raman_active": true, "kinetic_energy": "O 48%, Mo 28%, Y 24%"}, {"frequency_cm-1": 122, "symmetry": "B2 (∥ b)", "relative_intensity": 0, "raman_active": true, "kinetic_energy": "O 55%, Mo 32%"}, {"frequency_cm-1": 127, "symmetry": "B2 (∥ b)", "relative_intensity": 0, "raman_active": true, "kinetic_energy": "O 46%, Mo 28%, Y 26%"}, {"frequency_cm-1": 128, "symmetry": "A2", "relative_intensity": null, "raman_active": true, "kinetic_energy": "O 60%, Mo 30%"}, {"frequency_cm-1": 129, "symmetry": "A1 (∥ c)", "relative_intensity": 0, "raman_active": true, "kinetic_energy": "O 61%, Mo 23%, Y 16%"}, {"frequency_cm-1": 130, "symmetry": "B1 (∥ a)", "relative_intensity": 0, "raman_active": true, "kinetic_energy": "O 57%, Mo 33%", "motion": "shifts MoO₄ groups"}, {"frequency_cm-1": 134, "symmetry": "B1 (∥ a)", "relative_intensity": 0, "raman_active": true, "kinetic_energy": "O 55%, Mo 26%, Y 19%"}, {"frequency_cm-1": 135, "symmetry": "A1 (∥ c)", "relative_intensity": 0, "raman_active": true, "kinetic_energy": "O 61%, Y 21%, Mo 17%"}, {"frequency_cm-1": 138, "symmetry": "A2", "relative_intensity": null, "raman_active": true, "kinetic_energy": "O 56%, Mo 39%", "motion": "shifts MoO₄ groups"}, {"frequency_cm-1": 140, "symmetry": "B2 (∥ b)", "relative_intensity": 0, "raman_active": true, "kinetic_energy": "O 50%, Mo 33%, Y 17%"}, {"frequency_cm-1": 143, "symmetry": "A1 (∥ c)", "relative_intensity": 0, "raman_active": true, "kinetic_energy": "Y 47%, Mo 28%, O 25%"}, {"frequency_cm-1": 148, "symmetry": "A1 (∥ c)", "relative_intensity": 0, "raman_active": true, "kinetic_energy": "O 45%, Mo 44%", "motion": "shifts MoO₄ groups"}, {"frequency_cm-1": 148, "symmetry": "B2 (∥ b)", "relative_intensity": 0, "raman_active": true, "kinetic_energy": "O 71%, Mo 18%", "motion": "turns MoO₄ groups"}, {"frequency_cm-1": 150, "symmetry": "A2", "relative_intensity": null, "raman_active": true, "kinetic_energy": "O 68%, Mo 30%"}, {"frequency_cm-1": 151, "symmetry": "B1 (∥ a)", "relative_intensity": 0, "raman_active": true, "kinetic_energy": "O 65%, Mo 21%"}, {"frequency_cm-1": 157, "symmetry": "B1 (∥ a)", "relative_intensity": 2, "raman_active": true, "kinetic_energy": "O 65%, Y 22%"}, {"frequency_cm-1": 157, "symmetry": "B2 (∥ b)", "relative_intensity": 1, "raman_active": true, "kinetic_energy": "O 65%, Y 25%", "motion": "turns MoO₄ groups"}, {"frequency_cm-1": 160, "symmetry": "B1 (∥ a)", "relative_intensity": 6, "raman_active": true, "kinetic_energy": "O 64%, Y 23%"}, {"frequency_cm-1": 162, "symmetry": "B2 (∥ b)", "relative_intensity": 5, "raman_active": true, "kinetic_energy": "O 63%, Y 26%", "motion": "turns MoO₄ groups"}, {"frequency_cm-1": 165, "symmetry": "A2", "relative_intensity": null, "raman_active": true, "kinetic_energy": "O 73%", "motion": "turns MoO₄ groups"}, {"frequency_cm-1": 169, "symmetry": "B1 (∥ a)", "relative_intensity": 0, "raman_active": true, "kinetic_energy": "O 45%, Y 35%, Mo 20%"}, {"frequency_cm-1": 170, "symmetry": "A1 (∥ c)", "relative_intensity": 0, "raman_active": true, "kinetic_energy": "O 43%, Mo 43%", "motion": "shifts MoO₄ groups"}, {"frequency_cm-1": 171, "symmetry": "B2 (∥ b)", "relative_intensity": 2, "raman_active": true, "kinetic_energy": "O 49%, Y 28%, Mo 22%"}, {"frequency_cm-1": 173, "symmetry": "A1 (∥ c)", "relative_intensity": 1, "raman_active": true, "kinetic_energy": "O 59%, Mo 24%, Y 17%"}, {"frequency_cm-1": 176, "symmetry": "B2 (∥ b)", "relative_intensity": 0, "raman_active": true, "kinetic_energy": "O 57%, Y 30%"}, {"frequency_cm-1": 179, "symmetry": "A2", "relative_intensity": null, "raman_active": true, "kinetic_energy": "O 67%, Mo 22%"}, {"frequency_cm-1": 180, "symmetry": "B1 (∥ a)", "relative_intensity": 0, "raman_active": true, "kinetic_energy": "O 83%", "motion": "turns MoO₄ groups"}, {"frequency_cm-1": 181, "symmetry": "A1 (∥ c)", "relative_intensity": 0, "raman_active": true, "kinetic_energy": "O 49%, Y 37%"}, {"frequency_cm-1": 181, "symmetry": "A2", "relative_intensity": null, "raman_active": true, "kinetic_energy": "O 66%, Mo 20%"}, {"frequency_cm-1": 181, "symmetry": "B1 (∥ a)", "relative_intensity": 0, "raman_active": true, "kinetic_energy": "O 62%, Y 27%"}, {"frequency_cm-1": 182, "symmetry": "B2 (∥ b)", "relative_intensity": 0, "raman_active": true, "kinetic_energy": "O 74%, Y 19%", "motion": "turns MoO₄ groups"}, {"frequency_cm-1": 182, "symmetry": "A1 (∥ c)", "relative_intensity": 0, "raman_active": true, "kinetic_energy": "O 55%, Y 36%"}, {"frequency_cm-1": 186, "symmetry": "A1 (∥ c)", "relative_intensity": 0, "raman_active": true, "kinetic_energy": "Y 55%, O 33%"}, {"frequency_cm-1": 188, "symmetry": "A2", "relative_intensity": null, "raman_active": true, "kinetic_energy": "O 64%, Y 20%, Mo 16%"}, {"frequency_cm-1": 192, "symmetry": "A2", "relative_intensity": null, "raman_active": true, "kinetic_energy": "Y 38%, O 37%, Mo 24%"}, {"frequency_cm-1": 194, "symmetry": "A1 (∥ c)", "relative_intensity": 0, "raman_active": true, "kinetic_energy": "O 54%, Y 29%, Mo 17%"}, {"frequency_cm-1": 195, "symmetry": "A2", "relative_intensity": null, "raman_active": true, "kinetic_energy": "Y 43%, O 38%, Mo 19%"}, {"frequency_cm-1": 199, "symmetry": "A1 (∥ c)", "relative_intensity": 0, "raman_active": true, "kinetic_energy": "O 57%, Y 29%"}, {"frequency_cm-1": 206, "symmetry": "B1 (∥ a)", "relative_intensity": 12, "raman_active": true, "kinetic_energy": "Y 45%, O 44%"}, {"frequency_cm-1": 207, "symmetry": "A2", "relative_intensity": null, "raman_active": true, "kinetic_energy": "O 46%, Y 42%"}, {"frequency_cm-1": 208, "symmetry": "B2 (∥ b)", "relative_intensity": 10, "raman_active": true, "kinetic_energy": "Y 46%, O 43%"}, {"frequency_cm-1": 212, "symmetry": "A1 (∥ c)", "relative_intensity": 0, "raman_active": true, "kinetic_energy": "O 54%, Y 40%"}, {"frequency_cm-1": 213, "symmetry": "B1 (∥ a)", "relative_intensity": 0, "raman_active": true, "kinetic_energy": "Y 58%, O 35%"}, {"frequency_cm-1": 214, "symmetry": "A2", "relative_intensity": null, "raman_active": true, "kinetic_energy": "O 47%, Y 44%"}, {"frequency_cm-1": 215, "symmetry": "B2 (∥ b)", "relative_intensity": 0, "raman_active": true, "kinetic_energy": "Y 53%, O 44%"}, {"frequency_cm-1": 220, "symmetry": "B2 (∥ b)", "relative_intensity": 0, "raman_active": true, "kinetic_energy": "Y 50%, O 33%, Mo 17%"}, {"frequency_cm-1": 220, "symmetry": "A1 (∥ c)", "relative_intensity": 6, "raman_active": true, "kinetic_energy": "O 42%, Y 36%, Mo 21%"}, {"frequency_cm-1": 223, "symmetry": "B2 (∥ b)", "relative_intensity": 4, "raman_active": true, "kinetic_energy": "O 51%, Y 42%"}, {"frequency_cm-1": 224, "symmetry": "B1 (∥ a)", "relative_intensity": 3, "raman_active": true, "kinetic_energy": "Y 51%, O 41%"}, {"frequency_cm-1": 224, "symmetry": "B1 (∥ a)", "relative_intensity": 0, "raman_active": true, "kinetic_energy": "Y 46%, O 42%"}, {"frequency_cm-1": 227, "symmetry": "A2", "relative_intensity": null, "raman_active": true, "kinetic_energy": "O 54%, Y 35%", "motion": "stretches Y–O"}, {"frequency_cm-1": 228, "symmetry": "A1 (∥ c)", "relative_intensity": 20, "raman_active": true, "kinetic_energy": "Y 52%, O 25%, Mo 23%"}, {"frequency_cm-1": 232, "symmetry": "A2", "relative_intensity": null, "raman_active": true, "kinetic_energy": "O 51%, Y 38%", "motion": "stretches Y–O"}, {"frequency_cm-1": 239, "symmetry": "B2 (∥ b)", "relative_intensity": 0, "raman_active": true, "kinetic_energy": "O 79%", "motion": "turns MoO₄ groups"}, {"frequency_cm-1": 240, "symmetry": "B1 (∥ a)", "relative_intensity": 0, "raman_active": true, "kinetic_energy": "O 75%", "motion": "turns MoO₄ groups"}, {"frequency_cm-1": 242, "symmetry": "A2", "relative_intensity": null, "raman_active": true, "kinetic_energy": "Y 47%, O 46%"}, {"frequency_cm-1": 246, "symmetry": "A1 (∥ c)", "relative_intensity": 0, "raman_active": true, "kinetic_energy": "O 76%", "motion": "turns MoO₄ groups"}, {"frequency_cm-1": 248, "symmetry": "A2", "relative_intensity": null, "raman_active": true, "kinetic_energy": "O 49%, Y 44%"}, {"frequency_cm-1": 252, "symmetry": "B1 (∥ a)", "relative_intensity": 1, "raman_active": true, "kinetic_energy": "O 83%", "motion": "turns MoO₄ groups"}, {"frequency_cm-1": 252, "symmetry": "B2 (∥ b)", "relative_intensity": 1, "raman_active": true, "kinetic_energy": "O 81%", "motion": "turns MoO₄ groups"}, {"frequency_cm-1": 283, "symmetry": "A2", "relative_intensity": null, "raman_active": true, "kinetic_energy": "O 81%, Mo 16%", "motion": "bends MoO₄ groups"}, {"frequency_cm-1": 285, "symmetry": "B2 (∥ b)", "relative_intensity": 0, "raman_active": true, "kinetic_energy": "O 87%", "motion": "bends MoO₄ groups"}, {"frequency_cm-1": 291, "symmetry": "B1 (∥ a)", "relative_intensity": 0, "raman_active": true, "kinetic_energy": "O 86%", "motion": "bends MoO₄ groups"}, {"frequency_cm-1": 291, "symmetry": "B1 (∥ a)", "relative_intensity": 2, "raman_active": true, "kinetic_energy": "O 84%", "motion": "bends MoO₄ groups"}, {"frequency_cm-1": 294, "symmetry": "B2 (∥ b)", "relative_intensity": 2, "raman_active": true, "kinetic_energy": "O 90%", "motion": "bends MoO₄ groups"}, {"frequency_cm-1": 295, "symmetry": "B2 (∥ b)", "relative_intensity": 0, "raman_active": true, "kinetic_energy": "O 82%", "motion": "bends MoO₄ groups"}, {"frequency_cm-1": 299, "symmetry": "B1 (∥ a)", "relative_intensity": 0, "raman_active": true, "kinetic_energy": "O 90%", "motion": "bends MoO₄ groups"}, {"frequency_cm-1": 300, "symmetry": "A1 (∥ c)", "relative_intensity": 0, "raman_active": true, "kinetic_energy": "O 92%", "motion": "bends MoO₄ groups"}, {"frequency_cm-1": 301, "symmetry": "B2 (∥ b)", "relative_intensity": 0, "raman_active": true, "kinetic_energy": "O 85%", "motion": "bends MoO₄ groups"}, {"frequency_cm-1": 302, "symmetry": "B1 (∥ a)", "relative_intensity": 0, "raman_active": true, "kinetic_energy": "O 83%", "motion": "bends MoO₄ groups"}, {"frequency_cm-1": 302, "symmetry": "A2", "relative_intensity": null, "raman_active": true, "kinetic_energy": "O 85%", "motion": "bends MoO₄ groups"}, {"frequency_cm-1": 308, "symmetry": "A2", "relative_intensity": null, "raman_active": true, "kinetic_energy": "O 94%", "motion": "bends MoO₄ groups"}, {"frequency_cm-1": 309, "symmetry": "B1 (∥ a)", "relative_intensity": 0, "raman_active": true, "kinetic_energy": "O 97%", "motion": "bends MoO₄ groups"}, {"frequency_cm-1": 310, "symmetry": "A1 (∥ c)", "relative_intensity": 0, "raman_active": true, "kinetic_energy": "O 89%", "motion": "bends MoO₄ groups"}, {"frequency_cm-1": 311, "symmetry": "B2 (∥ b)", "relative_intensity": 0, "raman_active": true, "kinetic_energy": "O 92%", "motion": "bends MoO₄ groups"}, {"frequency_cm-1": 313, "symmetry": "A1 (∥ c)", "relative_intensity": 2, "raman_active": true, "kinetic_energy": "O 88%", "motion": "bends MoO₄ groups"}, {"frequency_cm-1": 315, "symmetry": "B1 (∥ a)", "relative_intensity": 0, "raman_active": true, "kinetic_energy": "O 80%, Mo 19%", "motion": "bends MoO₄ groups"}, {"frequency_cm-1": 317, "symmetry": "A2", "relative_intensity": null, "raman_active": true, "kinetic_energy": "O 89%", "motion": "bends MoO₄ groups"}, {"frequency_cm-1": 318, "symmetry": "B2 (∥ b)", "relative_intensity": 0, "raman_active": true, "kinetic_energy": "O 81%, Mo 17%", "motion": "bends MoO₄ groups"}, {"frequency_cm-1": 318, "symmetry": "A2", "relative_intensity": null, "raman_active": true, "kinetic_energy": "O 84%", "motion": "bends MoO₄ groups"}, {"frequency_cm-1": 320, "symmetry": "A1 (∥ c)", "relative_intensity": 3, "raman_active": true, "kinetic_energy": "O 81%, Mo 18%", "motion": "bends MoO₄ groups"}, {"frequency_cm-1": 322, "symmetry": "A2", "relative_intensity": null, "raman_active": true, "kinetic_energy": "O 87%", "motion": "bends MoO₄ groups"}, {"frequency_cm-1": 325, "symmetry": "A1 (∥ c)", "relative_intensity": 0, "raman_active": true, "kinetic_energy": "O 86%", "motion": "bends MoO₄ groups"}, {"frequency_cm-1": 326, "symmetry": "A2", "relative_intensity": null, "raman_active": true, "kinetic_energy": "O 82%", "motion": "bends MoO₄ groups"}, {"frequency_cm-1": 329, "symmetry": "A1 (∥ c)", "relative_intensity": 0, "raman_active": true, "kinetic_energy": "O 85%", "motion": "bends MoO₄ groups"}, {"frequency_cm-1": 330, "symmetry": "B2 (∥ b)", "relative_intensity": 0, "raman_active": true, "kinetic_energy": "O 92%", "motion": "bends MoO₄ groups"}, {"frequency_cm-1": 330, "symmetry": "A2", "relative_intensity": null, "raman_active": true, "kinetic_energy": "O 95%", "motion": "bends MoO₄ groups"}, {"frequency_cm-1": 331, "symmetry": "B1 (∥ a)", "relative_intensity": 0, "raman_active": true, "kinetic_energy": "O 93%", "motion": "bends MoO₄ groups"}, {"frequency_cm-1": 335, "symmetry": "A1 (∥ c)", "relative_intensity": 2, "raman_active": true, "kinetic_energy": "O 94%", "motion": "bends MoO₄ groups"}, {"frequency_cm-1": 335, "symmetry": "B2 (∥ b)", "relative_intensity": 0, "raman_active": true, "kinetic_energy": "O 90%", "motion": "bends MoO₄ groups"}, {"frequency_cm-1": 336, "symmetry": "B1 (∥ a)", "relative_intensity": 0, "raman_active": true, "kinetic_energy": "O 91%", "motion": "bends MoO₄ groups"}, {"frequency_cm-1": 338, "symmetry": "B1 (∥ a)", "relative_intensity": 0, "raman_active": true, "kinetic_energy": "O 92%", "motion": "bends MoO₄ groups"}, {"frequency_cm-1": 341, "symmetry": "A1 (∥ c)", "relative_intensity": 0, "raman_active": true, "kinetic_energy": "O 85%", "motion": "bends MoO₄ groups"}, {"frequency_cm-1": 342, "symmetry": "B2 (∥ b)", "relative_intensity": 0, "raman_active": true, "kinetic_energy": "O 93%", "motion": "bends MoO₄ groups"}, {"frequency_cm-1": 344, "symmetry": "A2", "relative_intensity": null, "raman_active": true, "kinetic_energy": "O 96%", "motion": "bends MoO₄ groups"}, {"frequency_cm-1": 344, "symmetry": "A1 (∥ c)", "relative_intensity": 1, "raman_active": true, "kinetic_energy": "O 87%", "motion": "bends MoO₄ groups"}, {"frequency_cm-1": 348, "symmetry": "B2 (∥ b)", "relative_intensity": 0, "raman_active": true, "kinetic_energy": "O 88%", "motion": "bends MoO₄ groups"}, {"frequency_cm-1": 349, "symmetry": "B1 (∥ a)", "relative_intensity": 0, "raman_active": true, "kinetic_energy": "O 85%", "motion": "bends MoO₄ groups"}, {"frequency_cm-1": 353, "symmetry": "B2 (∥ b)", "relative_intensity": 0, "raman_active": true, "kinetic_energy": "O 81%, Mo 15%", "motion": "bends MoO₄ groups"}, {"frequency_cm-1": 353, "symmetry": "B1 (∥ a)", "relative_intensity": 0, "raman_active": true, "kinetic_energy": "O 81%", "motion": "bends MoO₄ groups"}, {"frequency_cm-1": 358, "symmetry": "A2", "relative_intensity": null, "raman_active": true, "kinetic_energy": "O 86%", "motion": "bends MoO₄ groups"}, {"frequency_cm-1": 358, "symmetry": "B2 (∥ b)", "relative_intensity": 0, "raman_active": true, "kinetic_energy": "O 82%", "motion": "bends MoO₄ groups"}, {"frequency_cm-1": 360, "symmetry": "A2", "relative_intensity": null, "raman_active": true, "kinetic_energy": "O 84%", "motion": "bends MoO₄ groups"}, {"frequency_cm-1": 360, "symmetry": "B1 (∥ a)", "relative_intensity": 0, "raman_active": true, "kinetic_energy": "O 85%", "motion": "bends MoO₄ groups"}, {"frequency_cm-1": 361, "symmetry": "A1 (∥ c)", "relative_intensity": 0, "raman_active": true, "kinetic_energy": "O 88%", "motion": "bends MoO₄ groups"}, {"frequency_cm-1": 362, "symmetry": "B1 (∥ a)", "relative_intensity": 0, "raman_active": true, "kinetic_energy": "O 80%", "motion": "bends MoO₄ groups"}, {"frequency_cm-1": 363, "symmetry": "B2 (∥ b)", "relative_intensity": 2, "raman_active": true, "kinetic_energy": "O 81%", "motion": "bends MoO₄ groups"}, {"frequency_cm-1": 363, "symmetry": "A1 (∥ c)", "relative_intensity": 7, "raman_active": true, "kinetic_energy": "O 93%", "motion": "bends MoO₄ groups"}, {"frequency_cm-1": 368, "symmetry": "A1 (∥ c)", "relative_intensity": 0, "raman_active": true, "kinetic_energy": "O 88%", "motion": "bends MoO₄ groups"}, {"frequency_cm-1": 375, "symmetry": "A1 (∥ c)", "relative_intensity": 0, "raman_active": true, "kinetic_energy": "O 92%", "motion": "bends MoO₄ groups"}, {"frequency_cm-1": 377, "symmetry": "A2", "relative_intensity": null, "raman_active": true, "kinetic_energy": "O 85%", "motion": "bends MoO₄ groups"}, {"frequency_cm-1": 378, "symmetry": "A1 (∥ c)", "relative_intensity": 0, "raman_active": true, "kinetic_energy": "O 88%", "motion": "bends MoO₄ groups"}, {"frequency_cm-1": 379, "symmetry": "A2", "relative_intensity": null, "raman_active": true, "kinetic_energy": "O 83%", "motion": "bends MoO₄ groups"}, {"frequency_cm-1": 382, "symmetry": "A1 (∥ c)", "relative_intensity": 0, "raman_active": true, "kinetic_energy": "O 88%", "motion": "bends MoO₄ groups"}, {"frequency_cm-1": 382, "symmetry": "A2", "relative_intensity": null, "raman_active": true, "kinetic_energy": "O 91%", "motion": "bends MoO₄ groups"}, {"frequency_cm-1": 387, "symmetry": "A2", "relative_intensity": null, "raman_active": true, "kinetic_energy": "O 90%", "motion": "bends MoO₄ groups"}, {"frequency_cm-1": 395, "symmetry": "B1 (∥ a)", "relative_intensity": 0, "raman_active": true, "kinetic_energy": "O 94%", "motion": "bends MoO₄ groups"}, {"frequency_cm-1": 397, "symmetry": "B2 (∥ b)", "relative_intensity": 0, "raman_active": true, "kinetic_energy": "O 94%", "motion": "bends MoO₄ groups"}, {"frequency_cm-1": 406, "symmetry": "B2 (∥ b)", "relative_intensity": 6, "raman_active": true, "kinetic_energy": "O 86%", "motion": "bends MoO₄ groups"}, {"frequency_cm-1": 406, "symmetry": "B1 (∥ a)", "relative_intensity": 7, "raman_active": true, "kinetic_energy": "O 87%", "motion": "bends MoO₄ groups"}, {"frequency_cm-1": 750, "symmetry": "B1 (∥ a)", "relative_intensity": 22, "raman_active": true, "kinetic_energy": "O 78%, Mo 22%", "motion": "stretches Mo–O antisymmetrically"}, {"frequency_cm-1": 753, "symmetry": "B2 (∥ b)", "relative_intensity": 21, "raman_active": true, "kinetic_energy": "O 78%, Mo 22%", "motion": "stretches Mo–O antisymmetrically"}, {"frequency_cm-1": 759, "symmetry": "B2 (∥ b)", "relative_intensity": 0, "raman_active": true, "kinetic_energy": "O 80%, Mo 20%", "motion": "stretches Mo–O antisymmetrically"}, {"frequency_cm-1": 763, "symmetry": "B1 (∥ a)", "relative_intensity": 0, "raman_active": true, "kinetic_energy": "O 80%, Mo 20%", "motion": "stretches Mo–O antisymmetrically"}, {"frequency_cm-1": 814, "symmetry": "A2", "relative_intensity": null, "raman_active": true, "kinetic_energy": "O 80%, Mo 20%", "motion": "stretches Mo–O antisymmetrically"}, {"frequency_cm-1": 816, "symmetry": "A2", "relative_intensity": null, "raman_active": true, "kinetic_energy": "O 80%, Mo 20%", "motion": "stretches Mo–O antisymmetrically"}, {"frequency_cm-1": 816, "symmetry": "A1 (∥ c)", "relative_intensity": 0, "raman_active": true, "kinetic_energy": "O 80%, Mo 20%", "motion": "stretches Mo–O antisymmetrically"}, {"frequency_cm-1": 816, "symmetry": "A2", "relative_intensity": null, "raman_active": true, "kinetic_energy": "O 82%, Mo 18%", "motion": "stretches Mo–O antisymmetrically"}, {"frequency_cm-1": 818, "symmetry": "A1 (∥ c)", "relative_intensity": 0, "raman_active": true, "kinetic_energy": "O 79%, Mo 21%", "motion": "stretches Mo–O antisymmetrically"}, {"frequency_cm-1": 820, "symmetry": "A1 (∥ c)", "relative_intensity": 0, "raman_active": true, "kinetic_energy": "O 80%, Mo 19%", "motion": "stretches Mo–O antisymmetrically"}, {"frequency_cm-1": 827, "symmetry": "A1 (∥ c)", "relative_intensity": 16, "raman_active": true, "kinetic_energy": "O 81%, Mo 18%", "motion": "stretches Mo–O antisymmetrically"}, {"frequency_cm-1": 829, "symmetry": "B1 (∥ a)", "relative_intensity": 53, "raman_active": true, "kinetic_energy": "O 79%, Mo 21%", "motion": "stretches Mo–O antisymmetrically"}, {"frequency_cm-1": 831, "symmetry": "B2 (∥ b)", "relative_intensity": 58, "raman_active": true, "kinetic_energy": "O 79%, Mo 21%", "motion": "stretches Mo–O antisymmetrically"}, {"frequency_cm-1": 835, "symmetry": "A1 (∥ c)", "relative_intensity": 2, "raman_active": true, "kinetic_energy": "O 79%, Mo 21%", "motion": "stretches Mo–O antisymmetrically"}, {"frequency_cm-1": 838, "symmetry": "A1 (∥ c)", "relative_intensity": 4, "raman_active": true, "kinetic_energy": "O 79%, Mo 21%", "motion": "stretches Mo–O antisymmetrically"}, {"frequency_cm-1": 840, "symmetry": "B2 (∥ b)", "relative_intensity": 9, "raman_active": true, "kinetic_energy": "O 80%, Mo 20%", "motion": "stretches Mo–O antisymmetrically"}, {"frequency_cm-1": 841, "symmetry": "B1 (∥ a)", "relative_intensity": 6, "raman_active": true, "kinetic_energy": "O 80%, Mo 20%", "motion": "stretches Mo–O antisymmetrically"}, {"frequency_cm-1": 845, "symmetry": "B2 (∥ b)", "relative_intensity": 15, "raman_active": true, "kinetic_energy": "O 79%, Mo 21%", "motion": "stretches Mo–O antisymmetrically"}, {"frequency_cm-1": 846, "symmetry": "B1 (∥ a)", "relative_intensity": 24, "raman_active": true, "kinetic_energy": "O 80%, Mo 20%", "motion": "stretches Mo–O antisymmetrically"}, {"frequency_cm-1": 848, "symmetry": "B1 (∥ a)", "relative_intensity": 0, "raman_active": true, "kinetic_energy": "O 80%, Mo 20%", "motion": "stretches Mo–O antisymmetrically"}, {"frequency_cm-1": 851, "symmetry": "B2 (∥ b)", "relative_intensity": 0, "raman_active": true, "kinetic_energy": "O 80%, Mo 20%", "motion": "stretches Mo–O antisymmetrically"}, {"frequency_cm-1": 857, "symmetry": "B2 (∥ b)", "relative_intensity": 0, "raman_active": true, "kinetic_energy": "O 80%, Mo 20%", "motion": "stretches Mo–O antisymmetrically"}, {"frequency_cm-1": 857, "symmetry": "A2", "relative_intensity": null, "raman_active": true, "kinetic_energy": "O 78%, Mo 22%", "motion": "stretches Mo–O antisymmetrically"}, {"frequency_cm-1": 858, "symmetry": "A2", "relative_intensity": null, "raman_active": true, "kinetic_energy": "O 78%, Mo 21%", "motion": "stretches Mo–O antisymmetrically"}, {"frequency_cm-1": 859, "symmetry": "A1 (∥ c)", "relative_intensity": 100, "raman_active": true, "kinetic_energy": "O 80%, Mo 20%", "motion": "stretches Mo–O antisymmetrically"}, {"frequency_cm-1": 859, "symmetry": "B1 (∥ a)", "relative_intensity": 0, "raman_active": true, "kinetic_energy": "O 80%, Mo 20%", "motion": "stretches Mo–O antisymmetrically"}, {"frequency_cm-1": 864, "symmetry": "A1 (∥ c)", "relative_intensity": 38, "raman_active": true, "kinetic_energy": "O 80%, Mo 20%", "motion": "stretches Mo–O antisymmetrically"}, {"frequency_cm-1": 867, "symmetry": "A2", "relative_intensity": null, "raman_active": true, "kinetic_energy": "O 79%, Mo 21%", "motion": "stretches Mo–O antisymmetrically"}, {"frequency_cm-1": 870, "symmetry": "A2", "relative_intensity": null, "raman_active": true, "kinetic_energy": "O 80%, Mo 20%", "motion": "stretches Mo–O antisymmetrically"}, {"frequency_cm-1": 928, "symmetry": "B2 (∥ b)", "relative_intensity": 14, "raman_active": true, "kinetic_energy": "O 85%, Mo 15%", "motion": "stretches Mo–O antisymmetrically"}, {"frequency_cm-1": 929, "symmetry": "B1 (∥ a)", "relative_intensity": 12, "raman_active": true, "kinetic_energy": "O 85%", "motion": "stretches Mo–O antisymmetrically"}, {"frequency_cm-1": 938, "symmetry": "A2", "relative_intensity": null, "raman_active": true, "kinetic_energy": "O 93%", "motion": "stretches Mo–O"}, {"frequency_cm-1": 940, "symmetry": "A2", "relative_intensity": null, "raman_active": true, "kinetic_energy": "O 93%", "motion": "stretches Mo–O"}, {"frequency_cm-1": 941, "symmetry": "B2 (∥ b)", "relative_intensity": 0, "raman_active": true, "kinetic_energy": "O 86%", "motion": "stretches Mo–O"}, {"frequency_cm-1": 941, "symmetry": "B1 (∥ a)", "relative_intensity": 0, "raman_active": true, "kinetic_energy": "O 87%", "motion": "stretches Mo–O"}, {"frequency_cm-1": 953, "symmetry": "A1 (∥ c)", "relative_intensity": 2, "raman_active": true, "kinetic_energy": "O 99%", "motion": "stretches Mo–O symmetrically"}, {"frequency_cm-1": 956, "symmetry": "B2 (∥ b)", "relative_intensity": 8, "raman_active": true, "kinetic_energy": "O 97%", "motion": "stretches Mo–O"}, {"frequency_cm-1": 956, "symmetry": "B1 (∥ a)", "relative_intensity": 0, "raman_active": true, "kinetic_energy": "O 95%", "motion": "stretches Mo–O"}, {"frequency_cm-1": 960, "symmetry": "B2 (∥ b)", "relative_intensity": 0, "raman_active": true, "kinetic_energy": "O 96%", "motion": "stretches Mo–O"}, {"frequency_cm-1": 961, "symmetry": "B1 (∥ a)", "relative_intensity": 7, "raman_active": true, "kinetic_energy": "O 97%", "motion": "stretches Mo–O"}, {"frequency_cm-1": 961, "symmetry": "A1 (∥ c)", "relative_intensity": 0, "raman_active": true, "kinetic_energy": "O 99%", "motion": "stretches Mo–O symmetrically"}, {"frequency_cm-1": 967, "symmetry": "A2", "relative_intensity": null, "raman_active": true, "kinetic_energy": "O 100%", "motion": "stretches Mo–O symmetrically"}, {"frequency_cm-1": 976, "symmetry": "B1 (∥ a)", "relative_intensity": 0, "raman_active": true, "kinetic_energy": "O 98%", "motion": "stretches Mo–O symmetrically"}, {"frequency_cm-1": 977, "symmetry": "B2 (∥ b)", "relative_intensity": 0, "raman_active": true, "kinetic_energy": "O 97%", "motion": "stretches Mo–O"}, {"frequency_cm-1": 981, "symmetry": "A1 (∥ c)", "relative_intensity": 0, "raman_active": true, "kinetic_energy": "O 99%", "motion": "stretches Mo–O symmetrically"}, {"frequency_cm-1": 987, "symmetry": "A2", "relative_intensity": null, "raman_active": true, "kinetic_energy": "O 90%", "motion": "stretches Mo–O"}, {"frequency_cm-1": 990, "symmetry": "A2", "relative_intensity": null, "raman_active": true, "kinetic_energy": "O 90%", "motion": "stretches Mo–O"}, {"frequency_cm-1": 998, "symmetry": "A1 (∥ c)", "relative_intensity": 1, "raman_active": true, "kinetic_energy": "O 85%, Mo 15%", "motion": "stretches Mo–O antisymmetrically"}]}, "ground_state": {"method": "r²SCAN", "program": "dft", "energy_above_hull_meV_per_atom": 7, "magnetic_order": "none"}, "notes_on_the_results": {"notes": ["The Born charges, as means over directions and each element's atoms, are 4.88 for Y, 3.95 for Mo and −1.80 for O. A line's dipole needn't follow from the mean Born charges, since their principal values run from 3.54 to 5.16 for Mo and from −4.08 to −0.63 for O.", "The remaining notes are on the crystal's structure and ground state.", "The crystal lies 7 meV per atom above another structure of this formula, one built by analogy with a form of Sm₂Mo₃O₁₂, in space group C2/c."]}, "run_times": {"this_property": ["r²SCAN DFPT Γ-point phonons, permittivity and Born charges with their ground state (68 atoms, 3×3×3 k-mesh, further k-points of its own for the field's response): 20 min on 16 vCPUs (AMD EPYC)."]}}